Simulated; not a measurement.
{"material": "amorphous SiO₂/largely crystalline HfO₂ with an oxide layer of 75% Te and 25% Zr", "family": "dipole layers between amorphous silica and largely crystalline hafnia", "design": {"dopant": "Te", "codopant": "Zr", "share": 25}, "added_cations_1e14_per_cm2": {"Te": 5.44, "Zr": 1.81}, "method": "Learned potentials made this structure. NEP89 quenched the two films, and PET-MAD relaxed them, and then, with every mass set to 25 u, melted the middle of the stack at 5000 K, held it at 3200 K for 4.5 ps, cooled it to 1400 K in 9 ps and then to 100 K, and relaxed it. r²SCAN at 500 eV (PAW, Γ point, dipole correction) then relaxed it for up to 12 steps, towards 0.12 eV/Å. Atoms tagged 0 stayed where the potentials put them, and those tagged 2 moved as one body. The undoped stacks' and crystalline oxides' values were calculated beforehand in the DFT code, with the same PAW files. A threshold shift is the vacuum step of a blank, which is the same stack with a layer of HfO₂, less this stack's.", "check_against_measurements": "This method missed its check: for six elements, differences between mean shifts were 0.32 V off, where 0.25 was allowed and predicting no change gives 0.44. That supports a large change's direction, and not its size. The other quantities are unchecked. No measured shift was compared for Te. No measured shift was compared for Zr.", "limits": "There is no silicon channel, gate metal or fixed charge, and the layer was put at the interface by hand. The potentials have no explicit long-range electrostatics. PET-MAD's energies favour large dipoles more than r²SCAN's do, so it probably exaggerates differences between layers. The slab's free faces can set its gap. The melt's height is fixed by an assumed volume for each oxide, which the added thickness mostly repeats.", "note": "This is one small glass. Its step scatters from glass to glass by 0.6 to 1.2 V, depending on the layer, so only the mean of many is a prediction. A state's shares are as the DFT code divides it among the atoms, and another division would give other shares.", "zero_of_the_shifts": "The blank only adds HfO₂ to HfO₂, which should shift nothing, yet its vacuum step lies 0.26 ± 0.05 V from that of the stack with no layer, for an unknown cause. So the zero of these shifts is unsure by about that much, and those from the blank were mostly more negative than the measured ones.", "threshold_shift_of_all_cells_V": {"mean": -0.697, "standard_error": 0.067, "cells": 126, "mean_from_the_stack_with_no_layer": -0.439}, "r2SCAN": {"vacuum_step_hafnia_less_silica_eV": -0.771, "slab_gap_eV": 3.954, "highest_filled_state_shares": {"O": 0.95, "Si": 0.0, "Hf": 0.05, "Te": 0.0, "Zr": 0.0}, "lowest_empty_state_shares": {"O": 0.46, "Si": 0.03, "Hf": 0.02, "Te": 0.47, "Zr": 0.02}, "threshold_shift_V": -1.07, "largest_force_left_eV_per_angstrom": 0.337, "dopants": {"Te": {"effective_coordination_number": 3.26, "oxygen_bond_angstrom": 1.92, "share_of_its_oxygens_on_Si": 0.38, "share_of_its_oxygens_on_Hf": 0.43}, "Zr": {"effective_coordination_number": 6.07, "oxygen_bond_angstrom": 2.108, "share_of_its_oxygens_on_Si": 0.08, "share_of_its_oxygens_on_Hf": 0.69}}, "Si_O_Si_bridges": 42, "oxygens_on_one_Si": 12, "O_O_bonds": 0}, "structure_from_the_learned_potentials": {"cell_angstrom": [10.5, 10.5, 30.0], "elements": "O Si O Si O O Si Si O Si O Si O O O O Si O O O O Si Si O O O Si O O O O O Si O O O O Si O O O O Si O O Si Si Si O O O Si O O Si O O O O O O Si Si O O O O O Si Si Si Si O Hf O O Hf O O O Hf Hf O O O Hf O Hf O Hf O O Hf O O O O Hf O O O O O Hf Hf O O Hf Hf O O Hf Hf O Hf O O Hf O O O O O O O O Hf O Hf O Hf O O O O O O Hf O O O Hf Hf Hf O Te Zr O Te O Te Te O Te O O O O O Te O Zr O O O O O O", "tags": "001110000111110001010111100110010101011101101011111100110110000000000011112222222112121111212222121111112121222222222121111222211122121211112111111111111111111111111111", "positions_angstrom": [[10.264, 2.8, 5.428], [2.263, 7.018, 6.972], [6.334, 4.309, 12.296], [6.615, 1.706, 11.291], [1.288, 8.345, 10.482], [3.798, 2.827, 8.217], [10.419, 5.594, 7.468], [8.931, 3.667, 5.937], [3.517, 6.931, 5.969], [4.416, 7.8, 11.535], [4.265, 1.087, 9.997], [4.611, 2.704, 9.66], [6.247, 2.598, 9.938], [4.797, 8.925, 10.427], [2.628, 7.058, 8.553], [5.298, 7.05, 7.793], [6.586, 6.3, 8.385], [9.652, 9.837, 12.872], [7.691, 7.498, 8.45], [8.934, 6.533, 10.519], [1.378, 5.684, 6.789], [0.393, 0.389, 12.481], [1.061, 3.076, 16.061], [9.376, 2.476, 9.979], [0.571, 0.276, 10.87], [4.754, 1.205, 6.276], [3.985, 2.627, 6.613], [6.674, 0.177, 10.716], [1.675, 10.453, 13.32], [5.816, 10.239, 8.246], [1.142, 0.468, 6.058], [3.847, 8.55, 12.888], [9.658, 3.0, 8.498], [2.459, 2.957, 19.265], [2.437, 2.69, 6.064], [2.238, 6.266, 13.595], [10.167, 6.987, 8.244], [10.073, 5.818, 11.43], [4.348, 4.105, 10.528], [5.493, 1.736, 12.462], [7.506, 3.908, 5.15], [0.729, 6.275, 16.671], [5.35, 10.336, 9.827], [3.308, 9.922, 7.368], [9.653, 4.328, 11.846], [5.055, 7.336, 6.206], [0.436, 9.568, 9.865], [9.046, 7.54, 9.265], [6.377, 5.587, 9.801], [7.982, 2.138, 12.021], [9.403, 9.037, 9.73], [5.588, 5.12, 11.143], [1.452, 8.335, 6.464], [1.031, 9.946, 8.464], [1.997, 6.958, 10.047], [3.4, 6.078, 15.852], [5.306, 8.948, 5.982], [0.975, 5.821, 10.607], [5.482, 6.639, 11.869], [5.923, 6.235, 5.34], [10.247, 4.506, 8.65], [1.723, 9.815, 7.043], [6.281, 4.722, 5.912], [6.855, 5.044, 7.401], [4.933, 3.802, 5.984], [8.547, 2.899, 7.319], [9.44, 5.187, 6.246], [0.447, 2.175, 7.913], [0.943, 2.064, 6.343], [4.836, 10.209, 6.941], [2.87, 5.163, 14.589], [9.405, 2.75, 11.591], [0.658, 2.688, 20.945], [0.607, 9.523, 19.432], [0.623, 6.488, 24.786], [0.618, 8.93, 24.848], [9.372, 2.542, 24.425], [2.369, 6.537, 22.828], [4.118, 6.487, 24.785], [2.37, 1.29, 22.844], [2.369, 7.783, 24.417], [4.056, 4.107, 19.546], [9.355, 0.237, 19.232], [9.369, 9.262, 23.035], [9.098, 8.167, 19.081], [5.872, 2.542, 24.425], [4.2, 5.451, 21.121], [5.851, 1.606, 20.752], [9.357, 3.129, 19.291], [2.372, 6.865, 20.682], [5.866, 6.541, 22.827], [5.948, 0.308, 19.204], [0.622, 5.125, 23.31], [2.37, 4.008, 23.028], [7.621, 8.93, 24.85], [0.62, 3.687, 24.844], [4.103, 7.976, 20.787], [9.37, 7.786, 24.418], [7.617, 2.681, 20.986], [9.73, 5.789, 18.924], [7.617, 0.202, 21.253], [6.015, 5.67, 18.983], [4.139, 0.123, 21.077], [9.38, 6.821, 20.745], [4.12, 10.376, 23.326], [0.578, 0.166, 21.205], [9.373, 6.538, 22.831], [0.726, 4.115, 19.4], [7.621, 10.378, 23.328], [5.872, 4.012, 23.03], [7.621, 1.245, 24.803], [2.37, 2.54, 24.426], [0.62, 10.377, 23.326], [9.374, 4.008, 23.026], [7.623, 5.124, 23.307], [0.623, 1.243, 24.802], [4.118, 8.928, 24.846], [9.407, 1.634, 20.747], [4.121, 1.242, 24.801], [2.261, 0.19, 19.258], [7.887, 4.168, 17.305], [4.808, 1.931, 15.387], [7.385, 3.204, 14.818], [5.871, 9.266, 23.038], [7.624, 3.687, 24.84], [5.871, 1.294, 22.844], [5.869, 7.784, 24.417], [0.586, 7.996, 20.804], [5.637, 3.143, 13.823], [7.63, 7.977, 21.091], [4.12, 5.124, 23.309], [2.369, 9.263, 23.035], [7.695, 5.426, 21.019], [9.371, 1.289, 22.845], [8.927, 8.089, 14.984], [7.618, 6.49, 24.781], [0.759, 3.719, 17.463], [2.38, 1.537, 20.748], [0.549, 5.44, 21.155], [2.333, 8.251, 19.001], [4.119, 3.685, 24.842], [7.579, 4.09, 19.45], [4.187, 9.512, 19.275], [5.87, 6.918, 20.671], [2.366, 5.519, 19.226], [8.305, 2.621, 16.33], [2.277, 7.531, 17.01], [2.331, 8.591, 15.274], [9.644, 7.102, 17.358], [4.31, 4.322, 17.499], [2.003, 8.257, 13.457], [5.188, 5.886, 17.042], [10.052, 6.81, 12.76], [3.471, 0.621, 15.618], [1.761, 4.05, 14.983], [0.376, 8.636, 17.442], [10.454, 1.955, 12.546], [5.991, 8.361, 19.195], [4.126, 2.667, 21.068], [8.709, 8.187, 13.196], [10.02, 2.744, 15.47], [7.585, 9.517, 19.663], [5.861, 3.08, 19.281], [3.266, 6.831, 10.978], [4.155, 4.408, 14.006], [1.954, 1.695, 16.225], [4.218, 7.333, 17.766], [3.918, 10.193, 17.21]]}, "structure_after_r2SCAN": {"cell_angstrom": [10.5, 10.5, 30.0], "elements": "O Si O Si O O Si Si O Si O Si O O O O Si O O O O Si Si O O O Si O O O O O Si O O O O Si O O O O Si O O Si Si Si O O O Si O O Si O O O O O O Si Si O O O O O Si Si Si Si O Hf O O Hf O O O Hf Hf O O O Hf O Hf O Hf O O Hf O O O O Hf O O O O O Hf Hf O O Hf Hf O O Hf Hf O Hf O O Hf O O O O O O O O Hf O Hf O Hf O O O O O O Hf O O O Hf Hf Hf O Te Zr O Te O Te Te O Te O O O O O Te O Zr O O O O O O", "tags": "001110000111110001010111100110010101011101101011111100110110000000000011112222222112121111212222121111112121222222222121111222211122121211112111111111111111111111111111", "positions_angstrom": [[10.264, 2.8, 5.428], [2.263, 7.018, 6.972], [6.432, 4.376, 12.254], [6.581, 1.786, 11.391], [1.225, 8.346, 10.479], [3.798, 2.827, 8.217], [10.419, 5.594, 7.468], [8.931, 3.667, 5.937], [3.517, 6.931, 5.969], [4.469, 7.868, 11.482], [4.262, 1.115, 10.018], [4.603, 2.73, 9.68], [6.232, 2.63, 9.992], [4.877, 8.911, 10.311], [2.628, 7.058, 8.553], [5.298, 7.05, 7.793], [6.586, 6.3, 8.385], [9.783, 9.86, 12.844], [7.691, 7.498, 8.45], [8.982, 6.591, 10.546], [1.378, 5.684, 6.789], [0.477, 0.451, 12.439], [1.531, 3.58, 16.249], [9.362, 2.482, 9.981], [0.603, 0.324, 10.827], [4.754, 1.205, 6.276], [3.985, 2.627, 6.613], [6.624, 0.254, 10.805], [1.804, 10.582, 13.238], [5.816, 10.239, 8.246], [1.142, 0.468, 6.058], [3.994, 8.792, 12.752], [9.658, 3.0, 8.498], [3.095, 3.58, 19.409], [2.437, 2.69, 6.064], [2.791, 6.576, 13.763], [10.167, 6.987, 8.244], [10.13, 5.848, 11.427], [4.35, 4.141, 10.544], [5.559, 1.904, 12.64], [7.506, 3.908, 5.15], [1.474, 6.94, 17.004], [5.368, 10.382, 9.832], [3.308, 9.922, 7.368], [9.675, 4.363, 11.824], [5.055, 7.336, 6.206], [0.416, 9.593, 9.859], [9.05, 7.564, 9.261], [6.402, 5.589, 9.794], [7.994, 2.207, 12.068], [9.38, 9.081, 9.693], [5.61, 5.152, 11.136], [1.452, 8.335, 6.464], [1.031, 9.946, 8.464], [2.0, 6.993, 10.053], [4.022, 6.674, 16.013], [5.306, 8.948, 5.982], [1.022, 5.809, 10.587], [5.486, 6.67, 11.837], [5.923, 6.235, 5.34], [10.247, 4.506, 8.65], [1.723, 9.815, 7.043], [6.281, 4.722, 5.912], [6.855, 5.044, 7.401], [4.933, 3.802, 5.984], [8.547, 2.899, 7.319], [9.44, 5.187, 6.246], [0.447, 2.175, 7.913], [0.943, 2.064, 6.343], [4.836, 10.209, 6.941], [3.486, 5.62, 14.858], [9.419, 2.785, 11.588], [1.295, 3.348, 21.101], [1.26, 10.171, 19.589], [1.267, 7.167, 24.944], [1.262, 9.609, 25.006], [10.016, 3.221, 24.583], [3.013, 7.216, 22.985], [4.762, 7.166, 24.942], [3.014, 1.969, 23.001], [3.013, 8.462, 24.574], [4.687, 4.736, 19.709], [9.995, 0.878, 19.396], [10.013, 9.941, 23.192], [9.76, 8.808, 19.232], [6.516, 3.221, 24.583], [4.871, 6.104, 21.27], [6.483, 2.246, 20.897], [9.975, 3.768, 19.467], [2.992, 7.49, 20.844], [6.51, 7.22, 22.985], [6.528, 0.928, 19.329], [1.266, 5.804, 23.467], [3.014, 4.687, 23.186], [8.264, 9.609, 25.008], [1.264, 4.366, 25.002], [4.748, 8.623, 20.956], [10.014, 8.465, 24.576], [8.239, 3.344, 21.15], [10.302, 6.4, 19.085], [8.237, 0.863, 21.387], [6.675, 6.296, 19.108], [4.78, 0.764, 21.253], [10.015, 7.471, 20.907], [4.764, 11.056, 23.484], [1.231, 0.834, 21.348], [10.016, 7.217, 22.989], [1.36, 4.747, 19.553], [8.265, 11.057, 23.486], [6.515, 4.692, 23.188], [8.265, 1.924, 24.96], [3.014, 3.219, 24.584], [1.264, 11.056, 23.484], [10.018, 4.687, 23.184], [8.267, 5.803, 23.465], [1.267, 1.922, 24.96], [4.762, 9.607, 25.004], [10.033, 2.288, 20.904], [4.765, 1.921, 24.959], [2.946, 0.82, 19.418], [8.425, 4.68, 17.401], [5.146, 2.192, 15.537], [7.796, 3.545, 14.929], [6.515, 9.945, 23.196], [8.268, 4.366, 24.998], [6.514, 1.973, 23.001], [6.513, 8.463, 24.574], [1.21, 8.653, 20.964], [6.017, 3.352, 13.962], [8.278, 8.646, 21.246], [4.764, 5.803, 23.467], [3.013, 9.942, 23.193], [8.316, 6.09, 21.173], [10.015, 1.968, 23.003], [9.204, 8.183, 15.016], [8.262, 7.169, 24.938], [1.28, 4.238, 17.646], [3.014, 2.187, 20.905], [1.182, 6.105, 21.31], [2.968, 8.86, 19.209], [4.763, 4.364, 25.0], [8.214, 4.731, 19.604], [4.796, 10.097, 19.503], [6.529, 7.544, 20.824], [3.007, 6.12, 19.425], [8.792, 3.13, 16.448], [3.005, 8.29, 17.129], [2.76, 9.018, 15.219], [10.351, 7.751, 17.544], [4.939, 4.918, 17.657], [2.258, 8.489, 13.524], [5.814, 6.466, 17.185], [10.206, 6.82, 12.764], [3.7, 0.998, 15.637], [2.379, 4.508, 15.251], [1.043, 9.341, 17.589], [10.482, 1.996, 12.533], [6.63, 8.981, 19.361], [4.76, 3.316, 21.228], [8.905, 8.205, 13.251], [10.493, 3.373, 15.595], [8.214, 10.157, 19.81], [6.496, 3.707, 19.437], [3.252, 6.942, 11.008], [4.791, 4.811, 14.377], [2.295, 2.114, 16.378], [4.872, 7.903, 17.95], [4.081, 10.394, 17.159]]}, "run_times": ["melt and quench of 2 cells with the learned potential PET-MAD, 64 runs (168 atoms): 2,189 to 7,628 s each on 4 vCPUs (AMD EPYC, Intel Xeon).", "r²SCAN relaxation, 128 runs (168 atoms): 124 to 956 s each on 16 vCPUs (AMD EPYC, Intel Xeon).", "HSE06 single point, 3 runs (168 atoms): 392 to 545 s each on 16 vCPUs (AMD EPYC)."]}